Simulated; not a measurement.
{"stack_from_the_bottom_up": "Mo(110) | about 3 N atoms per nm² | Mo(110)", "subject": "The electrical resistance and the adhesion of a join that holds foreign atoms, such as an etch, a precursor or the air leaves, as at the floor of a via in a chip's wiring.", "series": ["Conductors on both sides of about 3 N atoms per nm² (what changes is the conductor)", "N between two crystals of Mo(110) (what changes is its amount)", "About 3 foreign atoms per nm² between two crystals of Mo(110) (what changes is their element)"], "method": {"structure": "Plane-wave PAW r²SCAN in our DFT code, at 0 K, with a smooth cutoff centred on 510 eV and no spin–orbit coupling. The slab has 82 atoms and 56 Å², with vacuum beyond it and a dipole correction. Its crystals share one plane lattice, at which each bulk was relaxed along the normal. Each lead's outer planes keep that bulk's spacing, and the upper ones move as one block. The rest was relaxed with 14 k-points in the plane and 0.2 eV of Gaussian smearing, without spin.", "search": "The learned potentials PET-MAD-XS and PET-MAD proposed forms, in 720 relaxations and short anneals. Those varied each crystal's translation and twin, the foreign atoms' places, and the number of each lead's atoms at its face (by whole formula units), which come from or go to its bulk. 4 of 4 independent searches ended within 0.01 J/m² of PET-MAD's lowest. r²SCAN relaxed 12 forms, and the lowest that kept both leads' crystals whole is given. The faces, their orientation and the repeat were chosen, and the foreign atoms were kept at the join and from forming a gas's molecules, so their loss wasn't tried.", "resistance": "Landauer transmission at zero bias between two semi-infinite perfect crystals, from plane-wave PAW DFT in our DFT code, in r²SCAN, PBEsol and LAK (the meta-GGA of Lebeda, Aschebrock and Kümmel), all on one structure. The junction's potential comes from a slab of 162 atoms, with about 15 Å or more of each crystal, k-points that span 38 Å or more, a Gaussian smearing of 0.1 eV and no search for lower electronic states. Each crystal's potential comes from a bulk run of its own. The plane waves fade out smoothly around 510 eV in r²SCAN, 480 eV in PBEsol and 570 eV in LAK. The conductance per area, G, is averaged over the electrons' energies at 300 K, with the atoms at rest, and is summed over 100 inequivalent k-points in r²SCAN, on a fixed mesh of 14×14. With G₁ and G₂ the perfect crystals' ballistic conductances, the specific resistance is 1/G − (1/G₁ + 1/G₂)/2, a formula that takes the arriving electrons' directions to be randomised. 1 fΩ m² is 10⁻¹⁵ Ω m².", "adhesion": "The work of separation is the least that was found for a cut at the join, with the foreign atoms free to take any place on either face, so a fast crack may need more. The leads' atoms only relax after each such move, though that can rebuild a face. None comes from or goes to the bulk on parting, so the faces keep any vacancies of the join. The potentials relaxed 690 partings, and r²SCAN their best 6. Those came from two independent searches, whose works agreed within 0.01 J/m². They tried other places for the foreign atoms only in cuts that ran among them or within about a plane of the nearest, though then from any depth, and only relaxed the other cuts. Each half keeps the stack's plane lattice, and was shaken and relaxed by r²SCAN, with no other search for reconstructions. The energies are single points with 32 k-points and 0.15 eV of smearing, extrapolated to none, each with a search for lower electronic states, which tries other magnetic orders in r²SCAN only. PBEsol and RPBE use r²SCAN's structures, scaled evenly to their own mean volume of the two leads."}, "checks_and_errors": {"resistance": "This method missed its lab check. On sharp joins of 27 pairs of elemental metals, the main method differed from the resistances measured in cold, mostly sputtered multilayers by a factor of 1.8 on average, with 16 too high, and several off by over threefold. A magnet counted by a quarter of the sum of its two spins' resistances. Without the 4 pairs that mix most in those samples the mean factor was 1.6. Where two pairs' measurements differ by over 75%, it ordered them rightly 83% of the time. Through a layer of h-BN it was many orders of magnitude under the one measurement, whose transferred sheet may not have been in clean contact. We found no usable measurement for a conducting liner, a residue or a compound's join. As a second code, SIESTA with TBtrans repeated 88 of our smaller junctions in PBEsol, on the same structures and by the same formula. Of those, 53 had a liner or residue, and 81 were drawn at random. It gave no result on 2 more. It hadn't finished 2 more. Our DFT code's whole resistance differed from SIESTA's by a median 1.9%, and by at most 17%.", "adhesion": "Works of adhesion missed our lab check, on 12 similar pairs, nearly all with Cu. Clean cells at 0 K differed from the measurements, most of which were made hot, by 99% of their size on average (10 too high).", "our_tests_of_these_stacks": "In 12 stacks, longer leads with refined k-points moved the resistance by under 4%, but by 9% through graphene. In eight, denser k-points moved the work by under 1%. The structure is far less sure. Nearly tied forms have differed twofold in resistance. In ten such joins a repeat of 1.6 to 2 times the area, with nearly the same amount, changed the resistance by a median 11% and by up to 33%. It changed the work by a median 11% and by up to 43%, except that the weakest join's doubled. Those changes include any misses of the searches. In 12 drawn at random, a search of twice the effort from another seed ended over 0.01 J/m² lower twice and higher twice, by up to 0.09 J/m² (about 4% of a typical work). ", "limits": "A join with foreign atoms is in the lowest form that was found with the conductors' faces free to rearrange, and not as a process would leave it. Leads of one conductor are aligned or twinned, so their clean join has no ordinary grain boundary and little or no resistance, whereas two conductors' has its own. The repeat is too small for wide islands. Semilocal functionals can make an oxide or a halide conduct too well."}, "layers_in_r²SCAN": {"lower Mo": {"crystal": "bcc", "surface_cells": 8, "principal_strains_in_the_plane_percent": [0.0, 0.0], "strain_along_the_normal_percent": 0.0}, "N": {"atoms": {"N": 2}, "atoms_per_nm2": 3.6, "range_of_their_heights_A": 0.01}, "upper Mo": {"crystal": "bcc", "surface_cells": 8, "principal_strains_in_the_plane_percent": [0.0, 0.0], "strain_along_the_normal_percent": 0.0, "least_angle_between_its_closest_rows_and_those_of_the_crystal_below_deg": 0}, "the_conductor's_atoms_at_the_join_beyond_two_perfect_faces": 0}, "resistance": {"by_method": {"r²SCAN": {"specific_resistance_fOhm_m2": 0.458, "conductance_per_fOhm_m2": 0.7568, "perfect_crystal's_ballistic_conductance_per_fOhm_m2": 1.16, "percent_of_channels_reflected": 34.6, "change_in_the_resistance_on_every_other_k_point_percent": 1.6}, "PBEsol": {"specific_resistance_fOhm_m2": 0.43, "conductance_per_fOhm_m2": 0.7887, "perfect_crystal's_ballistic_conductance_per_fOhm_m2": 1.19, "percent_of_channels_reflected": 33.9, "change_in_the_resistance_on_every_other_k_point_percent": 2.3}, "LAK": {"specific_resistance_fOhm_m2": 0.494, "conductance_per_fOhm_m2": 0.7196, "perfect_crystal's_ballistic_conductance_per_fOhm_m2": 1.12, "percent_of_channels_reflected": 35.6, "change_in_the_resistance_on_every_other_k_point_percent": 1.0}}, "range_across_methods_as_percent_of_their_mean": 13.8, "what_it_adds_to_a_via_of_10_by_10_nm_in_r²SCAN_ohm": 4.58}, "adhesion": {"the weakest cut": {"work_of_separation_J_m2": {"r²SCAN": 4.88, "PBEsol": 5.15, "RPBE": 4.12}, "N_atoms_on_each_half": {"lower": 2, "upper": 0}, "outer_layers_of_each_relaxed_half_ending_at_its_face": {"lower": "8 Mo / 8 Mo / 2 N", "upper": "8 Mo / 8 Mo"}, "work_functions_of_the_parted_faces_in_r²SCAN_eV": {"lower half": 4.76, "upper half": 4.52}}}, "other_low_forms": [{"r²SCAN_energy_over_the_given_form_J_m2": 0.016, "r²SCAN_specific_resistance_fOhm_m2": 0.451}, {"r²SCAN_energy_over_the_given_form_J_m2": 0.041, "r²SCAN_specific_resistance_fOhm_m2": 0.568}], "with_copper_for_comparison": {"Cu(111) | about 3 N atoms per nm² | Cu(111)": {"specific_resistance_fOhm_m2": {"r²SCAN": 0.542, "PBEsol": 0.532, "LAK": 0.56}, "work_of_separation_J_m2": {"r²SCAN": 2.88, "PBEsol": 3.02, "RPBE": 1.98}}}, "bonds_and_charges_in_r²SCAN": {"N": {"its_atoms": {"N": {"atoms": 2, "mean_bader_charge_e": -1.54}}, "their_neighbours": {"N-N": {"shortest_A": 2.78}, "N-Mo": {"shortest_A": 1.99, "within_2.59_A": {"for_each_atom": 6.0, "mean_A": 2.1}}}, "the_leads'_atoms_that_it_touches_beyond_that_range": {"Mo": {"atoms": 10, "mean_bader_charge_e": 0.27}}}, "the leads' deeper relaxed planes": {"lower Mo": {"Mo": {"atoms": 16, "mean_bader_charge_e": 0.02}}, "upper Mo": {"Mo": {"atoms": 16, "mean_bader_charge_e": 0.02}}}, "net_bader_charge_e_per_nm2": {"N": -5.5}}, "notes": ["From the bottom up, the repeat's layers of atoms around the N are 8 Mo / 8 Mo / 2 N / 8 Mo / 8 Mo, with 2.2, 1.2, 1.2 and 2.2 Å between their mean heights. The plane there that the fewest bonds between the leads' atoms cross has 85% as many as in the lower crystal, counting a bond as fading from 2.81 to 3.14 Å."], "structure": {"about": "The relaxed slab. Its first 16 atoms and its next 16 are perfect crystal, which the lower and the upper lead continue.", "cell_A": [[7.7178, 0.0, 0.0], [2.5726, 7.2764, 0.0], [0.0, 0.0, 34.0]], "atoms_A": [["Mo", 5.145, 3.638, 8.728], ["Mo", 5.145, 6.367, 8.728], ["Mo", 2.573, 1.819, 8.728], ["Mo", 2.573, 4.548, 8.728], ["Mo", 0.0, 0.0, 8.728], ["Mo", 7.718, 2.729, 8.728], ["Mo", 7.718, 5.457, 8.728], ["Mo", 5.145, 0.91, 8.728], ["Mo", 6.432, 4.548, 6.5], ["Mo", 3.859, 0.0, 6.5], ["Mo", 3.859, 2.729, 6.5], ["Mo", 3.859, 5.457, 6.5], ["Mo", 1.286, 0.91, 6.5], ["Mo", 1.286, 3.638, 6.5], ["Mo", 9.004, 6.367, 6.5], ["Mo", 6.432, 1.819, 6.5], ["Mo", 6.654, 4.219, 24.536], ["Mo", 6.654, 6.948, 24.536], ["Mo", 4.082, 2.4, 24.536], ["Mo", 4.082, 5.129, 24.536], ["Mo", 1.509, 0.581, 24.536], ["Mo", 1.509, 3.31, 24.536], ["Mo", 9.227, 6.038, 24.536], ["Mo", 6.654, 1.49, 24.536], ["Mo", 5.368, 3.31, 26.764], ["Mo", 5.368, 6.038, 26.764], ["Mo", 2.795, 1.49, 26.764], ["Mo", 2.795, 4.219, 26.764], ["Mo", 2.795, 6.948, 26.764], ["Mo", 7.94, 2.4, 26.764], ["Mo", 7.94, 5.129, 26.764], ["Mo", 5.368, 0.581, 26.764], ["Mo", 1.335, 0.874, 15.448], ["Mo", 1.295, 3.558, 15.461], ["Mo", 9.036, 6.258, 15.489], ["Mo", 6.468, 1.692, 15.527], ["Mo", 6.444, 4.472, 15.494], ["Mo", 6.509, 7.253, 15.498], ["Mo", 3.811, 2.865, 15.278], ["Mo", 3.804, 5.573, 15.244], ["Mo", 2.583, 1.805, 13.19], ["Mo", 2.539, 4.569, 13.13], ["Mo", 7.694, 0.025, 13.163], ["Mo", 7.717, 2.71, 13.227], ["Mo", 7.729, 5.436, 13.229], ["Mo", 5.156, 0.893, 13.211], ["Mo", 5.168, 3.632, 13.173], ["Mo", 5.168, 6.359, 13.175], ["Mo", 3.86, 2.727, 10.957], ["Mo", 3.857, 5.459, 10.952], ["Mo", 1.283, 0.91, 10.96], ["Mo", 1.28, 3.634, 10.953], ["Mo", 8.996, 6.377, 10.954], ["Mo", 6.432, 1.822, 10.957], ["Mo", 6.442, 4.544, 10.958], ["Mo", 3.868, -0.003, 10.958], ["Mo", 2.764, 7.055, 17.776], ["Mo", 7.933, 2.478, 17.804], ["Mo", 7.893, 5.163, 17.816], ["Mo", 5.424, 0.464, 18.021], ["Mo", 5.417, 3.172, 17.987], ["Mo", 5.292, 6.06, 17.766], ["Mo", 2.783, 1.565, 17.771], ["Mo", 2.76, 4.345, 17.738], ["Mo", 9.251, 6.012, 20.101], ["Mo", 6.689, 1.468, 20.135], ["Mo", 6.645, 4.232, 20.075], ["Mo", 6.633, 6.954, 20.089], ["Mo", 4.06, 2.405, 20.091], ["Mo", 4.071, 5.144, 20.054], ["Mo", 1.499, 0.601, 20.035], ["Mo", 1.511, 3.327, 20.038], ["Mo", 7.944, 5.128, 22.304], ["Mo", 5.37, 0.578, 22.312], ["Mo", 5.367, 3.311, 22.307], ["Mo", 5.359, 6.041, 22.306], ["Mo", 2.785, 1.494, 22.306], ["Mo", 2.795, 4.215, 22.307], ["Mo", 2.804, 6.937, 22.311], ["Mo", 7.947, 2.403, 22.311], ["N", 4.61, 1.629, 16.627], ["N", 4.618, 4.408, 16.637]]}, "run_times": ["r²SCAN relaxation of a bulk crystal, in our DFT code (1 atoms): 5 s on 8 vCPUs (AMD EPYC).", "r²SCAN relaxation of the bulk crystals on their common plane lattice, in our DFT code (1 atoms): 7 s on 8 vCPUs (AMD EPYC).", "search for the stack's forms with the learned potentials PET-MAD-XS and PET-MAD, 4 runs (82 atoms): 776 to 849 s each on 16 vCPUs (AMD EPYC, Intel Xeon).", "r²SCAN relaxation of the stack, in our DFT code, 12 runs (81 to 82 atoms): 16 to 26 s each on one H200.", "r²SCAN single point of a strained bulk crystal, in our DFT code (1 atoms): 11 s on 16 vCPUs (AMD EPYC).", "r²SCAN single point, in our DFT code, 5 runs (40 to 82 atoms): 21 to 38 s each on one H200.", "search for the weakest cut with the learned potentials PET-MAD-XS and PET-MAD, 2 runs (82 atoms): 112 to 114 s each on 16 vCPUs (AMD EPYC).", "r²SCAN relaxation of one of the parted halves, in our DFT code, 6 runs (40 to 42 atoms): 57 to 112 s each on 16 vCPUs (AMD EPYC).", "r²SCAN relaxation of one of the parted halves, in our DFT code, 6 runs (40 to 42 atoms): 8 to 19 s each on one H200.", "PBEsol relaxation of a bulk crystal, in our DFT code (1 atoms): 5 s on 8 vCPUs (AMD EPYC).", "PBEsol single point, in our DFT code, 3 runs (40 to 82 atoms): 14 to 24 s each on one H200.", "RPBE relaxation of a bulk crystal, in our DFT code (1 atoms): 5 s on 8 vCPUs (AMD EPYC).", "RPBE single point, in our DFT code, 3 runs (40 to 82 atoms): 14 to 22 s each on one H200.", "r²SCAN transmission in our DFT code, 3 runs (162 atoms): 69 to 75 s each on one H200.", "PBEsol transmission in our DFT code (162 atoms): 68 s on one H200.", "LAK transmission in our DFT code (162 atoms): 83 s on one H200."]}